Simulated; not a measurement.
{"formula": "Y5Ru4Pt", "space_group": "P4/mmm", "property": "electric field gradients and quadrupole couplings", "method": {"name": "r²SCAN", "program": "dft", "known_error": "These runs use's own PAW data, which differ from the ground state's."}, "notes": ["The gradients are for atoms at rest. Vzz is the tensor's principal value of largest size. A coupling is the size of eQVzz/h, for the isotope's tabulated quadrupole moment Q (Stone, IAEA, INDC(NDS)-0833, 2021). A site's number counts its element's sites in the structure's order.", "Spin–orbit coupling is left out, which can move the gradients at and beside Pt. In our tests it moved some heavy elements' by next to nothing, and Bi's in Bi₂Se₃ by over half.", "We haven't compared a gradient at Pt with measurement, so the known error doesn't cover it."], "caution": "Some of these results are doubtful; see the notes after them.", "structure": {"cell": {"a": 3.42, "c": 16.929}, "sites": [["Y", "1a", 0, 0, 0], ["Y", "2g", 0, 0, 0.1988], ["Y", "2g", 0, 0, 0.3964], ["Ru", "2h", 0.5, 0.5, 0.0999], ["Ru", "2h", 0.5, 0.5, 0.3009], ["Pt", "1d", 0.5, 0.5, 0.5]], "relaxed_in": "r²SCAN", "starting_structure": "a calculated one from the Alexandria database"}, "values": {"sites": {"Y1": {"Vzz_1e21_V_per_m2": 0.91, "asymmetry": 0.0}, "Y2": {"Vzz_1e21_V_per_m2": null}, "Y3": {"Vzz_1e21_V_per_m2": 1.88, "asymmetry": 0.0}, "Ru1": {"Vzz_1e21_V_per_m2": -0.99, "asymmetry": 0.0, "isotope": "101Ru", "quadrupole_coupling_size_MHz": 11.0, "highest_NQR_line_MHz": 3.29}, "Ru2": {"Vzz_1e21_V_per_m2": 1.98, "asymmetry": 0.0, "isotope": "101Ru", "quadrupole_coupling_size_MHz": 22.1, "highest_NQR_line_MHz": 6.62}, "Pt": {"Vzz_1e21_V_per_m2": -13.3, "asymmetry": 0.0, "Vzz_axis": "along c"}}}, "ground_state": {"method": "r²SCAN", "program": "dft", "energy_above_hull_meV_per_atom": 19, "magnetic_order": "none"}, "notes_on_the_results": {"notes": ["In 10²¹ V/m², Vzz comes out as +0.26 (asymmetry 0.00) at Y2. That isn't given as a value, since it changes much with the k-points.", "By Löwdin's projections in the DFT code, Pt's d orbitals hold 9.06 electrons, and dxy + dx²−y² − (dxz + dyz)/2 − dz² is +0.06, with z along the axis of Vzz. These counts move charge from anions to cations, so they compare only between sites with like neighbours, and to about 0.03 electron. A positive imbalance makes Vzz more positive, but uneven p orbitals, which aren't counted, often outweigh it.", "The gradient at Pt is what is left of large parts that cancel.", "At Y1, Y3, Ru1 and Ru2, a coarser mesh of k-points may change the gradient by up to a quarter, or by 0.04 × 10²¹ V/m² where it is small."]}, "run_times": {"this_property": ["r²SCAN single point with electric field gradients (10 atoms, 2,028 k-points): 2.3 min on 4 vCPUs (Intel Xeon).", "r²SCAN single point with electric field gradients on a coarser k-mesh as a check (10 atoms, 1,014 k-points): 51 s on 4 vCPUs (Intel Xeon).", "r²SCAN single point (10 atoms, 400 k-points): 26 s on 4 vCPUs (AMD EPYC).", "Together these used 14 vCPU-minutes."]}}